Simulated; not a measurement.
{"material": "amorphous SiO₂/largely crystalline HfO₂ with an oxide layer of 50% Sm and 50% Sr", "family": "dipole layers between amorphous silica and largely crystalline hafnia", "design": {"dopant": "Sm", "codopant": "Sr", "share": 50}, "added_cations_1e14_per_cm2": {"Sm": 3.63, "Sr": 3.63}, "method": "Learned potentials made this structure. NEP89 quenched the two films, and PET-MAD relaxed them, and then, with every mass set to 25 u, melted the middle of the stack at 5000 K, held it at 3200 K for 4.5 ps, cooled it to 1400 K in 9 ps and then to 100 K, and relaxed it. r²SCAN in our DFT code at 500 eV (PAW, Γ point, dipole correction) then relaxed it for up to 12 steps, towards 0.12 eV/Å. Atoms tagged 0 stayed where the potentials put them, and those tagged 2 moved as one body. The undoped stacks' and crystalline oxides' values were calculated beforehand in our DFT code, with the same PAW files. A threshold shift is the vacuum step of a blank, which is the same stack with a layer of HfO₂, less this stack's. The learned potential is poor for open 4f shells, so it melted Y in place of Sm, and only the DFT relaxation tells the two apart. There Sm is trivalent, with its 4f electrons held in the core, so their levels are left out of the gap.", "check_against_measurements": "This method missed its check: for six elements, differences between mean shifts were 0.32 V off, where 0.25 was allowed and predicting no change gives 0.44. That supports a large change's direction, and not its size. The other quantities are unchecked. No measured shift was compared for Sm. Measured with Sr alone, in other stacks: the most negative of five caps of unknown dose (Kirsch et al., Applied Physics Letters, 2008), whose shifts were 0.25 to 0.6 V in size (Sivasubramani et al., VLSI Symposium 2007).", "limits": "There is no silicon channel, gate metal or fixed charge, and the layer was put at the interface by hand. The potentials have no explicit long-range electrostatics. PET-MAD's energies favour large dipoles more than r²SCAN's do, so it probably exaggerates differences between layers. The slab's free faces can set its gap. The melt's height is fixed by an assumed volume for each oxide, which the added thickness mostly repeats.", "note": "This is one small glass. Its step scatters from glass to glass by 0.6 to 1.2 V, depending on the layer, so only the mean of many is a prediction. A state's shares are as our DFT code divides it among the atoms, and another division would give other shares.", "caution": "Some of these results are doubtful; see the notes after them.", "zero_of_the_shifts": "The blank only adds HfO₂ to HfO₂, which should shift nothing, yet its vacuum step lies 0.26 ± 0.05 V from that of the stack with no layer, for an unknown cause. So the zero of these shifts is unsure by about that much, and those from the blank were mostly more negative than the measured ones.", "threshold_shift_of_all_cells_V": {"mean": -0.923, "standard_error": 0.067, "cells": 128, "mean_from_the_stack_with_no_layer": -0.659}, "r2SCAN": {"vacuum_step_hafnia_less_silica_eV": -0.119, "slab_gap_eV": 3.924, "highest_filled_state_shares": {"Si": 0.0, "O": 0.94, "Hf": 0.05, "Sr": 0.0, "Sm": 0.01}, "lowest_empty_state_shares": {"Si": 0.17, "O": 0.69, "Hf": 0.04, "Sr": 0.04, "Sm": 0.07}, "threshold_shift_V": -1.722, "largest_force_left_eV_per_angstrom": 0.09, "dopants": {"Sm": {"effective_coordination_number": 5.12, "oxygen_bond_angstrom": 2.285, "share_of_its_oxygens_on_Si": 0.52, "share_of_its_oxygens_on_Hf": 0.52}, "Sr": {"effective_coordination_number": 5.74, "oxygen_bond_angstrom": 2.52, "share_of_its_oxygens_on_Si": 0.52, "share_of_its_oxygens_on_Hf": 0.52}}, "Si_O_Si_bridges": 42, "oxygens_on_one_Si": 12, "O_O_bonds": 0}, "structure_from_the_learned_potentials": {"cell_angstrom": [10.5, 10.5, 29.0], "elements": "Si O O O O Si Si O O O Si O Si O O Si Si O Si Si O O O O O O O Si O O Si O O O O O O O Si O Si Si O O Si O Si O O O O Si O O O O Si O O O Si O O Si O O Si O O Si Si Si O O O O Hf O O Hf Hf O O O O O Hf O O O O O Hf O O O Hf O O O O O O Hf O O Hf Hf Hf O O O O O Hf O O Hf Hf Hf O O Hf O O Hf O O O O Hf Hf O O Hf O Hf O Hf Hf O Hf Hf O Sr Sr O Sm O O O O Sm O O Sm O Sr O Sm Sr O", "tags": "111110100100100011010101010011010011110010011010100100100001111001011011112111211211121112121122212211112122121221111112222221212122112222122222111111111111111111", "positions_angstrom": [[9.872, 6.549, 15.338], [8.557, 9.747, 12.434], [2.974, 8.634, 10.877], [2.565, 8.091, 13.903], [2.206, 5.676, 12.544], [1.683, 9.349, 5.786], [9.164, 6.943, 9.446], [3.358, 4.165, 8.382], [4.925, 0.256, 5.543], [8.732, 8.341, 10.214], [9.61, 0.079, 5.97], [5.833, 0.377, 8.01], [3.311, 1.923, 11.347], [0.012, 7.313, 8.662], [5.95, 8.423, 5.214], [5.747, 9.278, 8.28], [8.211, 1.829, 9.91], [2.484, 3.242, 11.877], [7.364, 8.308, 6.058], [6.253, 1.478, 12.311], [2.105, 6.207, 7.629], [0.044, 4.14, 12.075], [8.967, 1.576, 5.792], [10.475, 5.371, 16.292], [4.511, 8.769, 7.335], [5.374, 8.728, 9.749], [7.072, 8.589, 7.641], [4.584, 9.181, 5.741], [8.703, 3.238, 10.542], [0.427, 9.357, 11.506], [1.116, 0.447, 8.091], [4.708, 2.084, 12.135], [8.209, 4.13, 6.482], [3.106, 8.949, 5.063], [6.004, 0.147, 13.277], [3.105, 1.893, 14.822], [7.961, 5.049, 12.429], [2.522, 0.534, 11.859], [8.014, 2.541, 6.714], [8.266, 6.064, 8.383], [9.344, 9.666, 11.069], [0.682, 6.831, 7.258], [0.907, 7.991, 6.179], [9.231, 0.562, 10.192], [4.343, 7.726, 10.621], [1.533, 2.036, 8.076], [9.079, 4.538, 11.428], [8.243, 2.182, 8.286], [1.568, 4.999, 10.04], [2.145, 10.183, 7.098], [6.48, 2.259, 6.306], [1.873, 9.772, 10.92], [10.131, 0.107, 7.528], [10.202, 5.732, 6.602], [0.296, 6.677, 14.006], [7.892, 6.78, 5.889], [8.597, 5.654, 6.833], [3.987, 2.076, 7.116], [8.492, 9.428, 5.65], [9.445, 5.899, 10.619], [1.511, 4.571, 11.59], [3.762, 6.47, 9.695], [6.843, 1.376, 10.754], [5.31, 1.259, 6.747], [0.48, 10.253, 5.092], [3.501, 1.94, 9.764], [3.064, 2.584, 8.314], [1.487, 10.414, 9.528], [5.114, 7.326, 11.944], [2.675, 5.5, 8.949], [5.943, 10.15, 14.894], [1.916, 6.627, 13.912], [9.165, 3.194, 15.073], [6.483, 6.558, 16.927], [1.919, 9.31, 22.124], [0.213, 2.274, 19.708], [10.091, 3.311, 16.762], [2.668, 5.698, 15.018], [8.918, 9.31, 22.122], [7.327, 0.654, 18.062], [1.761, 8.908, 19.769], [3.67, 8.984, 23.936], [6.354, 9.237, 17.897], [1.905, 4.401, 18.291], [9.01, 1.524, 17.204], [1.915, 1.337, 21.922], [3.518, 5.669, 18.644], [0.119, 7.651, 19.922], [3.69, 9.612, 20.231], [5.418, 4.058, 22.122], [7.21, 4.641, 20.305], [8.919, 4.062, 22.125], [5.578, 8.909, 19.787], [5.528, 1.527, 18.256], [3.668, 1.291, 23.876], [0.167, 6.543, 23.887], [3.67, 10.422, 22.406], [3.424, 4.95, 20.386], [7.169, 6.542, 23.882], [1.92, 4.061, 22.12], [0.099, 10.043, 20.33], [7.501, 2.175, 19.513], [3.561, 2.384, 19.691], [5.528, 2.916, 19.71], [0.171, 3.732, 23.935], [8.914, 9.61, 18.034], [5.418, 7.837, 23.512], [0.168, 10.424, 22.406], [6.752, 6.076, 18.923], [7.167, 3.732, 23.937], [0.173, 4.784, 20.371], [0.168, 8.985, 23.935], [8.916, 1.338, 21.925], [9.119, 4.206, 18.279], [7.771, 8.031, 16.701], [7.2, 10.192, 20.186], [4.952, 7.09, 19.065], [9.062, 3.29, 20.068], [8.921, 8.662, 19.913], [8.918, 7.838, 23.513], [8.92, 6.589, 21.928], [3.67, 6.541, 23.884], [5.418, 2.586, 23.512], [5.416, 1.337, 21.926], [0.168, 1.291, 23.878], [1.842, 3.325, 20.049], [7.167, 8.983, 23.936], [8.554, 7.013, 18.409], [5.416, 6.585, 21.928], [4.402, 9.881, 15.312], [8.919, 2.586, 23.511], [1.918, 7.839, 23.516], [5.297, 4.483, 18.457], [7.104, 7.657, 20.268], [0.169, 5.176, 22.413], [5.42, 9.308, 22.12], [3.669, 5.175, 22.411], [7.169, 1.29, 23.883], [0.144, 0.178, 17.165], [7.169, 5.174, 22.41], [1.917, 6.589, 21.931], [1.919, 2.586, 23.508], [7.17, 10.424, 22.409], [3.668, 3.732, 23.936], [4.732, 7.117, 15.062], [3.394, 1.28, 17.323], [1.046, 1.979, 17.0], [3.515, 3.831, 14.088], [2.236, 7.195, 18.6], [5.332, 4.726, 14.516], [6.858, 0.584, 15.863], [9.792, 7.935, 16.19], [2.488, 10.365, 14.281], [0.519, 10.436, 15.255], [1.756, 9.958, 18.074], [0.174, 6.041, 18.507], [8.31, 6.364, 14.917], [8.844, 0.906, 14.289], [7.194, 2.416, 13.172], [7.417, 4.292, 14.358], [7.431, 7.572, 12.634], [6.737, 8.685, 14.915]]}, "structure_after_r2SCAN": {"cell_angstrom": [10.5, 10.5, 29.0], "elements": "Si O O O O Si Si O O O Si O Si O O Si Si O Si Si O O O O O O O Si O O Si O O O O O O O Si O Si Si O O Si O Si O O O O Si O O O O Si O O O Si O O Si O O Si O O Si Si Si O O O O Hf O O Hf Hf O O O O O Hf O O O O O Hf O O O Hf O O O O O O Hf O O Hf Hf Hf O O O O O Hf O O Hf Hf Hf O O Hf O O Hf O O O O Hf Hf O O Hf O Hf O Hf Hf O Hf Hf O Sr Sr O Sm O O O O Sm O O Sm O Sr O Sm Sr O", "tags": "111110100100100011010101010011010011110010011010100100100001111001011011112111211211121112121122212211112122121221111112222221212122112222122222111111111111111111", "positions_angstrom": [[9.731, 6.47, 15.18], [8.471, 9.707, 12.371], [2.927, 8.591, 10.783], [2.454, 7.991, 13.7], [2.132, 5.526, 12.584], [1.683, 9.349, 5.786], [9.159, 6.943, 9.443], [3.358, 4.165, 8.382], [4.925, 0.256, 5.543], [8.721, 8.359, 10.152], [9.61, 0.079, 5.97], [5.833, 0.377, 8.01], [3.248, 1.877, 11.298], [0.012, 7.313, 8.662], [5.95, 8.423, 5.214], [5.747, 9.278, 8.28], [8.157, 1.83, 9.903], [2.337, 3.142, 11.772], [7.364, 8.308, 6.058], [6.15, 1.486, 12.237], [2.105, 6.207, 7.629], [-0.037, 4.109, 12.027], [8.967, 1.576, 5.792], [10.199, 5.142, 15.956], [4.511, 8.769, 7.335], [5.375, 8.71, 9.744], [7.072, 8.589, 7.641], [4.584, 9.181, 5.741], [8.612, 3.254, 10.516], [0.386, 9.355, 11.509], [1.116, 0.447, 8.091], [4.621, 2.12, 12.082], [8.209, 4.13, 6.482], [3.106, 8.949, 5.063], [5.856, 0.123, 13.121], [2.876, 1.733, 14.765], [7.887, 5.011, 12.448], [2.488, 0.482, 11.787], [8.014, 2.541, 6.714], [8.266, 6.064, 8.383], [9.304, 9.668, 11.043], [0.682, 6.831, 7.258], [0.907, 7.991, 6.179], [9.195, 0.578, 10.191], [4.318, 7.716, 10.6], [1.533, 2.036, 8.076], [8.992, 4.528, 11.433], [8.243, 2.182, 8.286], [1.541, 5.021, 10.022], [2.145, 10.183, 7.098], [6.48, 2.259, 6.306], [1.831, 9.722, 10.886], [10.131, 0.107, 7.528], [10.202, 5.732, 6.602], [0.158, 6.689, 13.866], [7.892, 6.78, 5.889], [8.597, 5.654, 6.833], [3.987, 2.076, 7.116], [8.492, 9.428, 5.65], [9.367, 5.914, 10.643], [1.431, 4.508, 11.546], [3.783, 6.447, 9.672], [6.767, 1.374, 10.687], [5.31, 1.259, 6.747], [0.48, 10.253, 5.092], [3.503, 1.883, 9.722], [3.064, 2.584, 8.314], [1.425, 10.372, 9.51], [5.047, 7.315, 11.942], [2.675, 5.5, 8.949], [5.708, 10.12, 14.727], [1.777, 6.567, 13.871], [9.127, 2.951, 14.94], [6.264, 6.428, 16.604], [1.518, 9.257, 21.808], [-0.191, 2.228, 19.336], [9.944, 3.107, 16.678], [2.486, 5.739, 15.078], [8.516, 9.257, 21.806], [6.988, 0.564, 17.862], [1.392, 8.739, 19.581], [3.268, 8.931, 23.62], [5.994, 9.129, 17.616], [1.496, 4.241, 17.947], [8.737, 1.394, 17.078], [1.514, 1.284, 21.606], [3.125, 5.535, 18.275], [-0.279, 7.552, 19.763], [3.315, 9.536, 19.935], [5.017, 4.005, 21.806], [6.801, 4.562, 20.004], [8.518, 4.009, 21.81], [5.186, 8.788, 19.475], [5.192, 1.442, 18.035], [3.267, 1.238, 23.561], [-0.234, 6.49, 23.571], [3.269, 10.37, 22.09], [3.029, 4.861, 20.046], [6.767, 6.489, 23.566], [1.518, 4.009, 21.805], [-0.278, 9.974, 19.976], [7.117, 2.095, 19.294], [3.185, 2.284, 19.426], [5.153, 2.842, 19.447], [-0.23, 3.679, 23.62], [8.528, 9.45, 17.777], [5.017, 7.784, 23.196], [-0.234, 10.372, 22.091], [6.335, 5.978, 18.615], [6.766, 3.679, 23.622], [-0.21, 4.681, 20.081], [-0.234, 8.932, 23.62], [8.515, 1.285, 21.61], [8.714, 4.112, 17.953], [7.572, 7.909, 16.487], [6.817, 10.087, 19.896], [4.55, 6.987, 18.677], [8.665, 3.244, 19.764], [8.514, 8.52, 19.697], [8.516, 7.785, 23.197], [8.518, 6.536, 21.612], [3.268, 6.489, 23.568], [5.016, 2.533, 23.196], [5.015, 1.284, 21.61], [-0.233, 1.239, 23.563], [1.465, 3.225, 19.759], [6.765, 8.93, 23.621], [8.158, 6.914, 18.238], [5.015, 6.532, 21.613], [4.192, 9.734, 15.094], [8.517, 2.534, 23.196], [1.516, 7.786, 23.2], [4.92, 4.373, 18.132], [6.667, 7.545, 19.997], [-0.233, 5.124, 22.097], [5.018, 9.255, 21.804], [3.268, 5.122, 22.095], [6.768, 1.238, 23.567], [-0.182, -0.022, 17.09], [6.768, 5.121, 22.094], [1.516, 6.536, 21.615], [1.517, 2.534, 23.192], [6.768, 10.372, 22.093], [3.267, 3.68, 23.62], [4.618, 7.094, 14.752], [3.106, 0.924, 17.237], [0.836, 1.698, 16.874], [3.288, 3.749, 14.111], [1.872, 7.051, 18.436], [5.159, 4.652, 14.402], [6.507, 0.625, 15.709], [9.715, 7.682, 16.256], [2.132, 10.239, 14.185], [0.115, 10.204, 15.169], [1.458, 9.67, 17.83], [-0.203, 5.997, 18.188], [8.161, 6.493, 14.741], [8.572, 0.763, 14.27], [7.083, 2.404, 13.111], [7.31, 4.242, 14.464], [7.4, 7.535, 12.532], [6.622, 8.727, 14.744]]}, "notes_on_the_results": {"known_limit": "Where our DFT code holds a lanthanide's 4f shell in the core, it uses pslibrary's PAW files with an added f projector. That projector was set by agreement with VASP, so a repeat in VASP isn't wholly independent. "}, "run_times": ["melt and quench of 2 cells with the learned potential PET-MAD, 64 runs (162 atoms): 2,085 to 5,682 s each on 4 vCPUs (AMD EPYC, Intel Xeon).", "r²SCAN relaxation in our DFT code, 128 runs (162 atoms): 158 to 825 s each on 16 vCPUs (AMD EPYC, Intel Xeon).", "HSE06 single point in our DFT code, 4 runs (162 atoms): 717 to 1,024 s each on 16 vCPUs (Intel Xeon)."]}